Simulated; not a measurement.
{"formula": "La2CoAgIn", "space_group": "P4/mmm", "property": "optical response and colour of a metal", "method": {"name": "r²SCAN", "program": "dft", "known_error": "In our tests on 21 metals, its reflectance near 633 nm missed the measured one by 4 percentage points in the median, but by 19 to 28 in copper, TiN and AuAl₂, and in an earlier test by 38 in VN."}, "notes": ["The spectrum is that of independent particles, without local fields or spin–orbit coupling. The free electrons' damping isn't calculated, but taken as 0.1 eV. The transitions between bands are smeared by 0.1 eV, and their lifetimes, which would smooth peaks and dips, are left out.", "A reflectance is a flat surface's at normal incidence, and the colour is that of its mirror reflection in daylight. They and ε are means over polarisations. The film is free-standing and has that mean ε, and the sunlight is AM1.5G. The sphere is far smaller than the wavelength, and a value for a range is a mean over photon energy. The dip is the lowest clear local minimum from 390 to 750 nm, and its place is only rough.", "r²SCAN puts the filled d bands of Ag too high, so any transitions from them begin too low, in a true metal by some tenths of an eV. r²SCAN misplaces the f levels of La, so the transitions from or to them are unreliable.", "The lowest plasmon is taken as the first energy at which ε₁ rises through zero with an ε₂ under 2, or under 5 if that zero is sharp. The strongest peak of energy loss can lie far higher. Over 8 eV ε₁ often grazes zero, so the plasmon can be many eV wide, and another zero could have counted. Its energy hasn't been tested against measurement.", "The remaining notes are on the crystal's structure and ground state.", "r²SCAN puts the magnetic metals Cr, Fe and Co too low in energy beside many of their compounds, so one that has been made can seem unstable, most of all where that element is among its competing phases."], "structure": {"cell": {"a": 5.225, "c": 4.927}, "sites": [["La", "2e", 0, 0.5, 0.5], ["Co", "1b", 0, 0, 0.5], ["Ag", "1c", 0.5, 0.5, 0], ["In", "1a", 0, 0, 0]], "relaxed_in": "r²SCAN", "starting_structure": "a calculated one from the Alexandria database"}, "values": {"unscreened_plasma_energy_of_free_electrons_eV": 3.5, "least_unscreened_plasma_energy_over_polarisations_eV": 2.88, "polarisation_of_plasmon_and_onset": "across c", "lowest_plasmon_eV": 11.0, "interband_onset_eV": null, "reflectance_percent": {"450 nm": 49, "550 nm": 46, "633 nm": 55, "650 nm": 56}, "permittivity_at_633_nm": {"ε1": -4.6, "ε2": 14}, "dip_in_reflectance": {"wavelength_nm": 520, "reflectance_percent": 45}, "interband_ε2": {"0.5 eV": 92, "0.75 eV": 61, "1 eV": 31, "1.25 eV": 21, "1.5 eV": 16, "2 eV": 13, "3 eV": 10, "5 eV": 6.2}, "plasmonic_quality_−ε1/ε2_at_633_nm": 0.33, "colour_CIELAB": {"L*": 75, "a*": 6, "b*": 0, "C*": 6}, "sunlight_absorbed_by_an_opaque_piece_percent": 41, "daylight_through_a_10_nm_film_percent": 36, "width_of_hyperbolic_range_eV": 0.0, "absorption_of_a_small_sphere_in_water_um2_per_um3": {"400 to 700 nm": 21, "700 to 1350 nm": 6.8}, "mean_interband_ε2_from_800_to_2500_nm": 40}, "ground_state": {"method": "r²SCAN", "program": "dft", "energy_above_hull_meV_per_atom": 168, "magnetic_order": "none"}, "notes_on_the_results": {"notes": ["The free electrons' plasma energy is 3.50 eV (3.8 across c and 2.9 along c). The plasmon is given for light polarised across c, where the crystal conducts best. With the transitions between bands, the lowest plasmon lies at 11.00 eV, where that polarisation's ε₁ rises through zero and ε₂, with the free electrons' part, is 0.59.", "For light polarised across c, the ε₂ of the transitions between bands is already over 1 at 0.3 eV, the lowest energy that is looked at, so no onset is given. A clear window, in which it stays under 1 just above the plasmon, is looked for only where the plasmon lies under 5 eV.", "At 633 nm, depending on the polarisation, it reflects 58% across c and 48% along c, a contrast of 10 points.", "The absorption of a small sphere of it in water has no strong, clear peak between 0.5 and 5 eV, but rises to 82 μm² per μm³ by 5 eV. The sphere's plasmon needs ε₁ near −3.5 and a small ε₂.", "From 2.10 eV to 2.64 eV, ε₁ is negative for one polarisation and positive for another, and that is the widest of several such stretches. But to count as hyperbolic it has to be larger in size than ε₂ in both, and no such range is 0.05 eV wide. Within that stretch it comes nearest at 2.23 eV, where ε is −4.3 + 12i across c and 3.1 + 8.1i along c."]}, "run_times": {"this_property": ["r²SCAN single point with independent-particle optics (5 atoms, 432 k-points, 106 bands, k·p interpolation between the k-points): 75 s on 4 vCPUs (Intel Xeon)."]}}